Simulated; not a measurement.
{"formula": "ScCrPd6", "space_group": "P4/mmm", "property": "relaxed structure and formation energy", "method": {"name": "r²SCAN", "program": "dft", "known_error": "On magnetic metals in our tests, it missed measured formation enthalpies by 0.08 eV per atom and volumes by 2% on average. Its competing phases and elements may have used any of our builds. Put on one zero, their energies agreed within 0.13 meV per atom in nine of ten, but about one magnetic run in fifty ended in another state."}, "notes": ["A learned potential took the relaxation's first steps, and DFT finished it. No distortion of lower symmetry was looked for, except any that an order of spins or orbitals brings, so the crystal may be unstable against one.", "The hull is built from a list of measured and predicted phases of these elements, in the same method. Most of those were relaxed by a learned potential and then loosely by DFT, which in a few left the potential's cell as it was.", "In our tests the cohesive energies of 22 transition metals missed by 0.4 eV per atom on average, and a compound carries its elements' errors in proportion.", "The states at the Fermi level are averaged over about 0.1 eV.", "A label such as Pd1 counts that element's sites, in the structure's order.", "Our list of phases has no other structure of this formula, so none was compared.", "r²SCAN puts the magnetic metals Cr, Fe and Co too low in energy beside many of their compounds, so one that has been made can seem unstable, most of all where that element is among its competing phases. In our tests, the formation energies of CoSb, Co₂P, Zr₂Co, HfCo₂, FeGe, FeSi and Cr₃Si lay about 0.1 to 0.2 eV per atom above measured ones, but those of Pt's alloys with Cr or Fe (CrPt₃, FePt, FePt₃ and Fe₃Pt) lay about as far below.", "r²SCAN can give a metal moments that are too large, or that the real one lacks, and can choose the wrong order."], "values": {"formation_energy_eV_per_atom": -0.5, "energy_above_hull_meV_per_atom": 14, "cohesive_energy_eV_per_atom": 4.51, "band_gap_eV": 0.0, "states_at_fermi_level_per_eV_per_atom": 0.88, "unenhanced_sommerfeld_coefficient_mJ_per_K2_per_mol_of_atoms": 2.07, "density_g_per_cm3": 10.0, "volume_Å3_per_atom": 15.27, "magnetic_order": "antiferromagnetic", "kind_of_order_is_decided_in_this_method": true, "net_moment_μB_per_formula_unit": 0.0, "dimensions_of_bonding": 3, "is_polar": false, "nearest_neighbours_Å": {"Cr–Pd": 2.77, "Pd–Pd": 2.77, "Sc–Pd": 2.78}, "neighbours": {"Sc": "12 Pd (4 at 2.78 and 8 at 2.81 Å) [cuboctahedron]", "Cr": "12 Pd (8 at 2.77 and 4 at 2.78 Å) [cuboctahedron]", "Pd1": "4 Sc at 2.78 Å and 8 Pd at 2.81 Å [cuboctahedron]", "Pd2": "8 Pd at 2.77 Å and 4 Cr at 2.78 Å [cuboctahedron]", "Pd3": "2 Cr at 2.77 Å, 8 Pd (2 at 2.77, 4 at 2.78 and 2 at 2.81 Å) and 2 Sc at 2.81 Å [cuboctahedron]"}, "shortest_distances_of_other_pairs_Å": {"Sc–Sc": 3.93, "Cr–Cr": 3.93, "Sc–Cr": 3.96}, "lowest_mixture_of_other_formulas": [{"formula": "CrPd3", "space_group": "Pm-3m", "share_of_atoms": 0.5, "formation_energy_eV_per_atom": -0.161, "structure_is_from": "the Materials Project"}, {"formula": "ScPd3", "space_group": "Pm-3m", "share_of_atoms": 0.5, "formation_energy_eV_per_atom": -0.867, "structure_is_from": "the Materials Project"}], "energy_above_that_mixture_meV_per_atom": 14}, "structure": {"cell": {"a": 3.929, "c": 7.911}, "sites": [["Sc", "1a", 0, 0, 0], ["Cr", "1b", 0, 0, 0.5], ["Pd", "1c", 0.5, 0.5, 0], ["Pd", "1d", 0.5, 0.5, 0.5], ["Pd", "4i", 0, 0.5, 0.254]], "relaxed_in": "r²SCAN", "before_relaxation": {"source": "a calculated one from the Alexandria database", "space_group": "P4/mmm", "cell": {"a": 3.957, "c": 7.936}, "sites": [["Sc", "1a", 0, 0, 0], ["Cr", "1b", 0, 0, 0.5], ["Pd", "1c", 0.5, 0.5, 0], ["Pd", "1d", 0.5, 0.5, 0.5], ["Pd", "4i", 0, 0.5, 0.2563]]}}, "notes_on_the_results": {"notes": ["The formation energy is relative to hcp Sc (ferromagnetic in r²SCAN, unlike the real metal; the moments lower that metal by about 40 meV per Sc atom), antiferromagnetic bcc Cr and fcc Pd (ferromagnetic in r²SCAN, unlike the real metal; the moments lower that metal by about 10 meV per Pd atom)."]}, "run_times": {"relaxation_and_ground_state": ["The learned potential PET-OMat, first guess at the structure, which DFT may not use (8 atoms): 9 s on 4 vCPUs (AMD EPYC).", "r²SCAN single point, 8 runs (spin-polarised): from 11 s (8 atoms, 64 k-points) to 33 s (16 atoms, 196 k-points, light settings) on 4 vCPUs (AMD EPYC), summing to 2.8 min.", "r²SCAN single point, 4 runs (16 atoms, spin-polarised): from 10 s (200 k-points, light settings) to 19 s (392 k-points) on 16 vCPUs (AMD EPYC), summing to 62 s.", "r²SCAN relaxation, 3 runs (spin-polarised): from 13 s (8 atoms, 294 k-points, 5 steps) to 28 s (16 atoms, 392 k-points, 4 steps) on 16 vCPUs (AMD EPYC), summing to 57 s.", "r²SCAN single point with band energies (16 atoms, 392 k-points, bands at 99 k-points, spin-polarised): 34 s on 16 vCPUs (AMD EPYC).", "Together these used 53 vCPU-minutes."]}}